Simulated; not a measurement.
{"formula": "Ni7B3", "space_group": "P6_3mc", "property": "electric field gradients and quadrupole couplings", "method": {"name": "r²SCAN", "program": "our DFT code", "known_error": "In our tests on 74 crystals, 83 quadrupole couplings of various elements lay typically 10% from the measured ones, and within 25% four times in five, though small ones can be far off."}, "notes": ["The gradients are for atoms at rest. Vzz is the tensor's principal value of largest size. A coupling is the size of eQVzz/h, for the isotope's tabulated quadrupole moment Q (Stone, IAEA, INDC(NDS)-0833, 2021). A site's number counts its element's sites in the structure's order."], "caution": "Some of these results are doubtful; see the notes after them.", "values": {"sites": {"Ni1": {"Vzz_1e21_V_per_m2": 1.62, "asymmetry": 0.0, "isotope": "61Ni", "quadrupole_coupling_size_MHz": 6.34, "highest_NQR_line_MHz": 3.17}, "Ni2": {"Vzz_1e21_V_per_m2": -2.64, "asymmetry": 0.3, "isotope": "61Ni", "quadrupole_coupling_size_MHz": 10.3, "highest_NQR_line_MHz": 5.24}, "Ni3": {"Vzz_1e21_V_per_m2": -2.9, "asymmetry": 0.21, "isotope": "61Ni", "quadrupole_coupling_size_MHz": 11.4, "highest_NQR_line_MHz": 5.72}, "B": {"Vzz_1e21_V_per_m2": -0.57, "asymmetry": 0.14, "Vzz_axis": "at 45° to its shortest bond (to Ni)", "isotope": "11B", "quadrupole_coupling_size_MHz": 0.56, "highest_NQR_line_MHz": 0.281}}}, "structure": {"cell": {"a": 6.914, "c": 4.32}, "sites": [["Ni", "2b", "1/3", "2/3", 0], ["Ni", "6c", 0.1238, 0.8762, 0.1956], ["Ni", "6c", 0.4561, 0.5439, 0.502], ["B", "6c", 0.189, 0.811, 0.7739]], "relaxed_in": "r²SCAN", "starting_structure": "a calculated one from the Open Quantum Materials Database"}, "ground_state": {"method": "r²SCAN", "program": "our DFT code", "energy_above_hull_meV_per_atom": 15, "magnetic_order": "none"}, "notes_on_the_results": {"notes": ["Among the atoms of B, Vzz lies along 6 different directions.", "By Löwdin's projections, B's p orbital along the axis of Vzz holds 0.97 electrons, and the two across it 0.93 each on average. These counts move charge from anions to cations, so they compare only between sites with like neighbours, and to about 0.03 electron. In our tests an imbalance of under 0.2 electron followed the gradient poorly.", "The gradient at Ni1, Ni2 and Ni3 is less sure than the known error says. In our repeats of gradients over 0.3 × 10²¹ V/m² that passed our other checks, our DFT code's and VASP's sizes differed by over a quarter at 17 of 48 sites of Ni and 12 of 44 of Ir, against 4% of all others.", "At Ni1, Ni2 and Ni3, a coarser mesh of k-points may change the gradient by up to a quarter, or by 0.04 × 10²¹ V/m² where it is small."]}, "run_times": {"this_property": ["Our DFT code, r²SCAN single point with electric field gradients (20 atoms, 1,215 k-points): 32 s on 16 vCPUs (AMD EPYC).", "Our DFT code, r²SCAN single point with electric field gradients (20 atoms, 588 k-points): 64 s on 4 vCPUs (AMD EPYC).", "Our DFT code, r²SCAN single point (20 atoms, 588 k-points): 2.0 min on 4 vCPUs (AMD EPYC).", "Together these used 21 vCPU-minutes."]}}